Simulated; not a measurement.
{"formula": "Mn3ZnN", "space_group": "P2_1/m", "property": "relaxed structure and formation energy", "method": {"name": "r²SCAN", "program": "dft", "known_error": "On magnetic metals in our tests, it missed measured formation enthalpies by 0.08 eV per atom and volumes by 2% on average. Its competing phases and elements may have used any of our builds. Put on one zero, their energies agreed within 0.13 meV per atom in nine of ten, but about one magnetic run in fifty ended in another state."}, "notes": ["A learned potential took the relaxation's first steps, and DFT finished it. No distortion of lower symmetry was looked for, except any that an order of spins or orbitals brings, so the crystal may be unstable against one.", "The hull is built from a list of measured and predicted phases of these elements, in the same method. Most of those were relaxed by a learned potential and then loosely by DFT, which in a few left the potential's cell as it was.", "In our tests the cohesive energies of 22 transition metals missed by 0.4 eV per atom on average, and a compound carries its elements' errors in proportion.", "The states at the Fermi level are averaged over about 0.1 eV.", "A label such as Mn1 counts that element's sites, in the structure's order.", "r²SCAN can give a metal moments that are too large, or that the real one lacks, and can choose the wrong order.", "r²SCAN's large moments on Mn made several metals' volumes over 5% too large in our tests."], "structure": {"cell": {"a": 2.864, "b": 8.192, "c": 5.44, "beta": 104.77}, "sites": [["Mn", "2e", 0.0234, 0.25, 0.0461], ["Mn", "4f", 0.3825, 0.0298, 0.7364], ["Zn", "2e", 0.7806, 0.25, 0.4872], ["N", "2a", 0, 0, 0]], "relaxed_in": "r²SCAN", "before_relaxation": {"source": "a calculated one from the Alexandria database", "space_group": "Cmcm", "cell": {"a": 2.816, "b": 10.046, "c": 8.08}, "sites": [["Mn", "4c", 0, 0.0295, 0.25], ["Mn", "8f", 0, 0.3713, 0.0207], ["Zn", "4c", 0, 0.7545, 0.25], ["N", "4a", 0, 0, 0]]}}, "values": {"formation_energy_eV_per_atom": -0.333, "energy_above_hull_meV_per_atom": 29, "cohesive_energy_eV_per_atom": 3.52, "band_gap_eV": 0.0, "states_at_fermi_level_per_eV_per_atom": 0.57, "unenhanced_sommerfeld_coefficient_mJ_per_K2_per_mol_of_atoms": 1.34, "density_g_per_cm3": 6.57, "volume_Å3_per_atom": 12.34, "magnetic_order": "antiferromagnetic", "kind_of_order_is_decided_in_this_method": true, "net_moment_μB_per_formula_unit": 0.0, "dimensions_of_bonding": 3, "is_polar": false, "nearest_neighbours_Å": {"Mn–N": 1.99, "Mn–Zn": 2.58}, "neighbours": {"Mn1": "2 N at 2.06 Å (166° apart), 3 Zn (1 at 2.66, 1 at 2.79 and 1 at 2.94 Å) and 10 Mn at 2.81 to 2.95 Å", "Mn2": "2 N at 1.99 and 2.03 Å (91° apart), 3 Zn (1 at 2.58, 1 at 2.62 and 1 at 2.68 Å) and 9 Mn at 2.81 to 2.96 Å", "Zn": "9 Mn at 2.58 to 2.94 Å and 2 Zn at 2.86 Å", "N": "6 Mn (2 at 1.99, 2 at 2.03 and 2 at 2.06 Å) [NMn₆ octahedron]"}, "lowest_mixture_of_other_formulas": [{"formula": "Mn3N2", "space_group": "I4/mmm", "share_of_atoms": 0.5, "formation_energy_eV_per_atom": -0.585, "structure_is_from": "the Materials Project"}, {"formula": "Mn2Zn", "space_group": "I4/mmm", "share_of_atoms": 0.3, "formation_energy_eV_per_atom": -0.093, "structure_is_from": "our own calculations"}, {"formula": "MnZn", "space_group": "Pm-3m", "share_of_atoms": 0.2, "formation_energy_eV_per_atom": -0.111, "structure_is_from": "the Materials Project"}], "energy_above_that_mixture_meV_per_atom": 10}, "measured": ["Measured on Mn3ZnN (Pm-3m): volume 11.88 Å³/atom (diffraction)."], "notes_on_the_results": {"notes": ["The crystal's relaxation began in space group Cmcm with 10 atoms in the primitive cell, and didn't keep that symmetry.", "The formation energy is relative to antiferromagnetic δ-Mn (lower in r²SCAN than its usual form), hcp Zn and N₂ molecules.", "The crystal lies 29 meV per atom above another structure of this formula, a measured one (COD 1009051) in space group Pm-3m. That structure has a formation energy of −0.362 eV per atom and 12.3 Å³ per atom, and is listed with 5 atoms in its primitive cell. On its own mesh of k-points, that structure's gap is zero in r²SCAN (a full calculation may find another magnetic order, and a gap that differs by about 1 eV)."]}, "run_times": {"relaxation_and_ground_state": ["The learned potential PET-OMat, first guess at the structure, which DFT may not use (10 atoms): 5 s on 4 vCPUs (AMD EPYC).", "r²SCAN single point, 8 runs (10 atoms, spin-polarised): from 13 s (96 k-points) to 30 s (432 k-points, light settings) on 4 vCPUs, summing to 3.3 min.", "r²SCAN single point, 23 runs (spin-polarised): from 6 s (20 atoms, 216 k-points, light settings) to 59 s (20 atoms, 400 k-points) on 16 vCPUs, summing to 6.3 min.", "r²SCAN relaxation, 5 runs (spin-polarised): from 19 s (10 atoms, 432 k-points, 6 steps) to 42 s (20 atoms, 168 k-points, 10 steps) on 16 vCPUs (Intel Xeon), summing to 2.6 min.", "r²SCAN single point with band energies (20 atoms, 400 k-points, bands at 304 k-points, spin-polarised): 98 s on 16 vCPUs (AMD EPYC).", "Together these used 3.0 vCPU-hours."]}}